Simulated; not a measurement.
{"formula": "Mn2VGa", "space_group": "P4/mmm", "property": "plasma frequency and Fermi velocity", "method": {"name": "r²SCAN", "program": "The DFT code and BoltzTraP2 26.3.1", "known_error": "In our tests on 28 metals, its plasma frequencies missed the measured ones by 13% in the median and were mostly too high, most of all in the magnets Fe and FeSn, at 1.7 and 2.6 times the measured."}, "notes": ["BoltzTraP2 interpolated the bands from 336 irreducible k-points. The sums over the Fermi surface are at 300 K, without spin–orbit coupling. The plasma frequency is Drude's, unscreened. All electrons are taken to have one mean free path λ, which isn't calculated. Correlations that make electrons heavier are left out.", "These are the figures of the magnetic order that is given, and can change much with that order.", "The remaining notes are on the crystal's structure and ground state.", "r²SCAN can give a metal moments that are too large, or that the real one lacks, and can choose the wrong order.", "r²SCAN's large moments on Mn made several metals' volumes over 5% too large in our tests."], "structure": {"cell": {"a": 4.232, "c": 3.094}, "sites": [["Mn", "2e", 0, 0.5, 0.5], ["V", "1a", 0, 0, 0], ["Ga", "1c", 0.5, 0.5, 0]], "relaxed_in": "r²SCAN", "starting_structure": "a calculated one from the Open Quantum Materials Database"}, "values": {"plasma_frequency_eV": 3.75, "rms_fermi_velocity_1e5_m_per_s": 4.94, "resistivity_times_mean_free_path_1e-16_ohm_m2": 19.2, "lowest_plasma_frequency_eV": 3.51, "highest_plasma_frequency_eV": 4.19, "resistivity_times_mean_free_path_along_best_axis_1e-16_ohm_m2": 15.5, "resistivity_times_mean_free_path_along_worst_axis_1e-16_ohm_m2": 21.7, "spin_polarisation_of_current_percent": 91}, "ground_state": {"method": "r²SCAN", "program": "dft", "energy_above_hull_meV_per_atom": 21, "magnetic_order": "ferrimagnetic"}, "notes_on_the_results": {"notes": ["The plasma frequency is 3.51 eV in the ab plane and 4.19 along c, with a root mean square of 3.75.", "The resistivity times λ is 21.7 × 10⁻¹⁶ Ω m² in the ab plane and 15.5 along c, with a harmonic mean of 19.2.", "The mean plasma frequency is 3.67 eV for the majority spin and 0.78 eV for the minority spin, which add in squares. In these sums the two spins have 0.25 and 0.05 states per eV and atom, with root-mean-square velocities of 5.33 and 2.42 × 10⁵ m/s. With one relaxation time, the current's spin polarisation is 91%, in favour of the majority spin.", "The remaining notes are on the crystal's structure and ground state.", "The crystal lies 21 meV per atom above another structure of this formula, one from the Materials Project in space group Fm-3m."]}, "run_times": {"this_property": ["r²SCAN single point with band energies (4 atoms, 3,630 k-points, bands at 135 k-points, spin-polarised): 26 s on 4 vCPUs (AMD EPYC).", "r²SCAN single point with band energies, 2 runs (4 atoms, 3,630 k-points, spin-polarised): 12 s (bands at 336 k-points) and 13 s (bands at 320 k-points) on 16 vCPUs (AMD EPYC).", "BoltzTraP2, band interpolation and Boltzmann transport, 2 runs (4 atoms): 11 s (8 bands, 135 irreducible k-points) and 14 s (9 bands, 336 irreducible k-points) on 4 vCPUs (AMD EPYC).", "Together these used 10 vCPU-minutes."]}}